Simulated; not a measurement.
{"formula": "Au7Sn2Ge2", "space_group": "C2/m", "property": "relaxed structure and formation energy", "method": {"name": "r²SCAN", "program": "dft", "known_error": "On alloys and other crystals with few anions or none in our tests, it missed measured formation enthalpies by 0.05 eV per atom and volumes by 1.5% on average. Its competing phases and elements may have used any of our builds. Put on one zero, their energies agreed within 0.13 meV per atom in nine of ten, but about one magnetic run in fifty ended in another state."}, "notes": ["A learned potential took the relaxation's first steps, and DFT finished it. No distortion of lower symmetry was looked for, except any that an order of spins or orbitals brings, so the crystal may be unstable against one.", "The values with spin–orbit coupling rest on a further run, with no atom moved. All the others leave it out.", "The hull is built from a list of measured and predicted phases of these elements, in the same method. Most of those were relaxed by a learned potential and then loosely by DFT, which in a few left the potential's cell as it was.", "In our tests the cohesive energies of 22 transition metals missed by 0.4 eV per atom on average, and a compound carries its elements' errors in proportion.", "The states at the Fermi level are averaged over about 0.1 eV.", "A label such as Au1 counts that element's sites, in the structure's order.", "The formation energy is relative to fcc Au, grey Sn and diamond Ge.", "Our list of phases has no other structure of this formula, so none was compared.", "r²SCAN puts grey tin, the reference for Sn, about 0.1 eV per atom too far below white tin, the metal (against the real difference in Mehl et al., arXiv:2010.07168). So a metal's formation energy can be about 0.1 eV too high for each Sn atom, as our fit to measured intermetallics also finds, with a wide scatter. That changes its energy above the hull only where elemental Sn is a competing phase."], "values": {"formation_energy_eV_per_atom": 0.061, "energy_above_hull_meV_per_atom": 108, "cohesive_energy_eV_per_atom": 3.42, "band_gap_eV": 0.0, "states_at_fermi_level_per_eV_per_atom": 0.37, "unenhanced_sommerfeld_coefficient_mJ_per_K2_per_mol_of_atoms": 0.88, "density_g_per_cm3": 12.92, "volume_Å3_per_atom": 20.57, "magnetic_order": "none", "formation_energy_with_spin_orbit_eV_per_atom": 0.06, "band_gap_with_spin_orbit_eV": 0.0, "states_at_fermi_level_with_spin_orbit_per_eV_per_atom": 0.39, "dimensions_of_bonding": 3, "is_polar": false, "nearest_neighbours_Å": {"Ge–Ge": 2.65, "Au–Ge": 2.66, "Au–Sn": 2.76}, "neighbours": {"Au1": "2 Sn at 2.76 Å and 4 Au at 2.79 Å", "Au2": "2 Sn at 2.77 and 2.85 Å, 2 Ge at 2.79 Å and 5 Au (2 at 2.91, 2 at 2.93 and 1 at 2.99 Å)", "Au3": "2 Ge at 2.66 and 2.74 Å, 2 Sn at 2.79 and 3.33 Å and 5 Au at 2.79 to 2.93 Å", "Sn": "7 Au (5 at 2.76 to 2.85 and 2 at 3.33 Å)", "Ge": "1 Ge at 2.65 Å and 6 Au (2 at 2.66, 2 at 2.74 and 2 at 2.79 Å)"}, "shortest_distances_of_other_pairs_Å": {"Sn–Sn": 3.56, "Sn–Ge": 3.6}, "lowest_mixture_of_other_formulas": [{"formula": "Au", "share_of_atoms": 0.455}, {"formula": "AuSn", "space_group": "P6_3/mmc", "share_of_atoms": 0.364, "formation_energy_eV_per_atom": -0.13, "structure_is_from": "the Materials Project"}, {"formula": "Ge", "share_of_atoms": 0.182}], "energy_above_that_mixture_meV_per_atom": 108}, "structure": {"cell": {"a": 8.824, "b": 7.369, "c": 7.34, "beta": 108.5}, "sites": [["Au", "2a", 0, 0, 0], ["Au", "4i", 0.5003, 0, 0.704], ["Au", "8j", 0.2134, 0.1949, 0.2987], ["Sn", "4i", 0.2872, 0, 0.9259], ["Ge", "4h", 0, 0.1799, 0.5]], "relaxed_in": "r²SCAN", "before_relaxation": {"source": "a calculated one from the Alexandria database", "space_group": "C2/m", "cell": {"a": 9.076, "b": 7.459, "c": 7.322, "beta": 109.46}, "sites": [["Au", "2a", 0, 0, 0], ["Au", "4i", 0.4885, 0, 0.6974], ["Au", "8j", 0.2167, 0.1932, 0.2991], ["Sn", "4i", 0.2867, 0, 0.9333], ["Ge", "4h", 0, 0.179, 0.5]]}}, "notes_on_the_results": {"notes": ["No lower state came from starting with parallel spins."]}, "run_times": {"relaxation_and_ground_state": ["The learned potential PET-MAD, first guess at the structure, which DFT may not use (11 atoms): 14 s on 4 vCPUs (AMD EPYC).", "r²SCAN single point, 2 runs (11 atoms): 26 s (144 k-points, light settings) and 43 s (45 k-points, spin-polarised) on 4 vCPUs (Intel Xeon).", "r²SCAN single point, 3 runs (11 atoms): from 9 s to 13 s (both of those: 144 k-points, spin-polarised, light settings) on 16 vCPUs (Intel Xeon), summing to 35 s.", "r²SCAN relaxation, 2 runs (11 atoms): 31 s (192 k-points, 8 steps) and 47 s (384 k-points, 5 steps) on 16 vCPUs (Intel Xeon).", "r²SCAN single point with band energies (11 atoms, 196 k-points, bands at 297 k-points): 22 s on 16 vCPUs (Intel Xeon).", "r²SCAN single point with density of states (11 atoms, 100 k-points, 800-point k-mesh for the density of states): 14 s on 16 vCPUs (Intel Xeon).", "r²SCAN+SOC single point with density of states (11 atoms, 100 k-points, 800-point k-mesh for the density of states): 48 s on 16 vCPUs (Intel Xeon).", "Together these used 58 vCPU-minutes."]}}